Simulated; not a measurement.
{"formula": "SrIrP", "space_group": "P2_13", "property": "relaxed structure and formation energy", "method": {"name": "r²SCAN", "program": "our DFT code", "known_error": "On compounds other than oxides and halides in our tests, it missed measured formation enthalpies by 0.06 eV per atom and volumes by 1.6% on average. Its competing phases and elements may have used any of our builds. Put on one zero, their energies agreed within 0.13 meV per atom in nine of ten, but about one magnetic run in fifty ended in another state."}, "notes": ["A learned potential took the relaxation's first steps, and DFT finished it. No distortion of lower symmetry was looked for, except any that an order of spins or orbitals brings, so the crystal may be unstable against one.", "The values with spin–orbit coupling rest on a further run, with no atom moved. All the others leave it out. In our tests on six compounds, our DFT code and VASP differed by 0.01 eV per atom on average in the coupling's effect on the formation energy.", "The hull is built from a list of measured and predicted phases of these elements, in the same method. Most of those were relaxed by a learned potential and then loosely by DFT, which in a few left the potential's cell as it was.", "In our tests the cohesive energies of 22 transition metals missed by 0.4 eV per atom on average, and a compound carries its elements' errors in proportion.", "The states at the Fermi level are averaged over about 0.1 eV.", "The formation energy is relative to fcc Sr (ferromagnetic in r²SCAN, unlike the real metal; the moments lower that metal by about 8 meV per Sr atom), fcc Ir and black P (measured enthalpies usually start from red P or else from white P, which lies higher).", "Our list of phases has no other structure of this formula, so none was compared."], "values": {"formation_energy_eV_per_atom": -1.127, "energy_above_hull_meV_per_atom": 0, "cohesive_energy_eV_per_atom": 5.23, "band_gap_eV": 0.0, "states_at_fermi_level_per_eV_per_atom": 0.21, "unenhanced_sommerfeld_coefficient_mJ_per_K2_per_mol_of_atoms": 0.49, "density_g_per_cm3": 8.1, "volume_Å3_per_atom": 21.25, "magnetic_order": "none", "formation_energy_with_spin_orbit_eV_per_atom": -1.108, "band_gap_with_spin_orbit_eV": 0.0, "states_at_fermi_level_with_spin_orbit_per_eV_per_atom": 0.21, "dimensions_of_bonding": 3, "is_polar": false, "nearest_neighbours_Å": {"Ir–P": 2.28, "Sr–P": 3.09}, "neighbours": {"Sr": "4 P (1 at 3.09 and 3 at 3.25 Å) and 1 Ir at 3.15 Å [SrP₄, all to one side, with angles of 77 and 115°; 3 more P at 3.70 Å]", "Ir": "3 P at 2.28 Å [IrP₃ trigonal plane]", "P": "3 Ir at 2.28 Å and 4 Sr (1 at 3.09 and 3 at 3.25 Å)"}, "shortest_distances_of_other_pairs_Å": {"Sr–Sr": 3.88, "Ir–Ir": 3.93}, "lowest_mixture_of_other_formulas": [{"formula": "SrIr2P2", "space_group": "P3_221", "share_of_atoms": 0.556, "formation_energy_eV_per_atom": -1.037, "structure_is_from": "the Materials Project"}, {"formula": "Sr3P2", "space_group": "I-42d", "share_of_atoms": 0.278, "formation_energy_eV_per_atom": -1.259, "structure_is_from": "the Materials Project"}, {"formula": "SrIr2", "space_group": "P4_132", "share_of_atoms": 0.167, "formation_energy_eV_per_atom": -0.379, "structure_is_from": "our own calculations"}], "energy_above_that_mixture_meV_per_atom": -138}, "structure": {"cell": {"a": 6.341}, "sites": [["Sr", "4a", 0.1211, 0.1211, 0.1211], ["Ir", "4a", 0.4082, 0.4082, 0.4082], ["P", "4a", 0.84, 0.84, 0.84]], "relaxed_in": "r²SCAN", "before_relaxation": {"source": "a calculated one from the Materials Project", "space_group": "P2_13", "cell": {"a": 6.349}, "sites": [["Sr", "4a", 0.121, 0.121, 0.121], ["Ir", "4a", 0.4083, 0.4083, 0.4083], ["P", "4a", 0.8399, 0.8399, 0.8399]]}}, "notes_on_the_results": {"notes": ["Through its 4 P, Sr shares edges with 3 Ir, and corners with 12 Sr (Sr–P–Sr 73 to 136°) and 6 Ir. Through its 3 P, Ir shares edges with 3 Sr, and corners with 6 Sr and 6 Ir (Ir–P–Ir 119°).", "The relaxed crystal is itself among the listed phases, one from the Materials Project, and the Materials Project or the COD lists a sample in its space group.", "No lower state came from starting with parallel spins.", "Its electrons could fill whole bands, but these overlap the next by at least 0.72 eV."]}, "run_times": {"relaxation_and_ground_state": ["Our DFT code, r²SCAN single point, 5 runs (12 atoms): from 14 s (128 k-points, spin-polarised, light settings) to 25 s (432 k-points) on 4 vCPUs (AMD EPYC), summing to 89 s.", "Our DFT code, r²SCAN relaxation (12 atoms, 250 k-points, 4 steps): 13 s on 16 vCPUs (AMD EPYC).", "Our DFT code, r²SCAN single point with band energies (12 atoms, 250 k-points, bands at 60 k-points): 13 s on 16 vCPUs (AMD EPYC).", "Our DFT code, r²SCAN single point with density of states (12 atoms, 5×5×5 k-mesh, 10×10×10 k-mesh for the density of states): 13 s on 16 vCPUs (AMD EPYC).", "Our DFT code, r²SCAN+SOC single point with density of states (12 atoms, 5×5×5 k-mesh, 10×10×10 k-mesh for the density of states): 31 s on 16 vCPUs (AMD EPYC).", "Together these used 25 vCPU-minutes."]}}